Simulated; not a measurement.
{"formula": "(N2H5)4(P4O12)", "space_group": "P-1", "property": "band gap", "method": {"name": "HSE06, without phonons or spin–orbit coupling, but for the values that name the coupling", "program": "dft", "known_error": "In our tests on crystals of molecules or rare-gas atoms, HSE06's gap was 2 to 4.6 eV narrower than our G₀W₀'s and 3.8 narrower than one measured band gap, though 0.3 above one edge of absorption."}, "notes": ["Coordinates of k are in the reciprocal axes of the conventional cell."], "caution": "The crystal's structure or ground state is in some doubt; see the notes after the results.", "structure": {"cell": {"a": 7.277, "b": 7.59, "c": 8.393, "alpha": 68.24, "beta": 65.54, "gamma": 84.46}, "sites": [["P", "2i", 0.1686, 0.1272, 0.2357], ["P", "2i", 0.2166, 0.7741, 0.5146], ["O", "2i", 0.0243, 0.2383, 0.3693], ["O", "2i", 0.0435, 0.0103, 0.2045], ["O", "2i", 0.253, 0.6457, 0.4081], ["O", "2i", 0.2714, 0.9926, 0.3726], ["O", "2i", 0.3305, 0.2682, 0.0764], ["O", "2i", 0.3258, 0.7471, 0.6372], ["N", "2i", 0.1483, 0.6414, 0.1041], ["N", "2i", 0.2677, 0.2633, 0.5906], ["N", "2i", 0.2756, 0.8058, 0.9551], ["N", "2i", 0.2888, 0.2355, 0.7622], ["H", "2i", 0.1512, 0.1674, 0.6294], ["H", "2i", 0.17, 0.6311, 0.2202], ["H", "2i", 0.1612, 0.2858, 0.8398], ["H", "2i", 0.2121, 0.527, 0.0704], ["H", "2i", 0.2157, 0.927, 0.9773], ["H", "2i", 0.2396, 0.4026, 0.5243], ["H", "2i", 0.2778, 0.8092, 0.8295], ["H", "2i", 0.4027, 0.2334, 0.4988], ["H", "2i", 0.4094, 0.3214, 0.7276], ["H", "2i", 0.4236, 0.7978, 0.9445]], "relaxed_in": "r²SCAN+rVV10", "starting_structure": "a measured one from the Crystallography Open Database"}, "values": {"band_gap_eV": 6.94, "gap_type": "indirect", "valence_top_at": "zone-boundary point k = (0.5, 0.5, 0.5)", "conduction_bottom_at": "Γ", "least_direct_gap_eV": 6.99, "least_direct_gap_at": "Γ", "band_gap_with_spin_orbit_eV": 6.94}, "ground_state": {"method": "r²SCAN+rVV10", "program": "dft", "energy_above_hull_meV_per_atom": 130, "band_gap_eV": 5.65, "magnetic_order": "none"}, "notes_on_the_results": {"notes": ["Spin–orbit coupling doesn't change the gap in r²SCAN on this structure, and so is taken not to change HSE06's.", "The remaining notes are on the crystal's structure and ground state.", "Learned potentials relaxed some other structures of this formula and put them higher, and DFT didn't calculate them, so one may still be lower."]}, "run_times": {"this_property": ["HSE06 single point with band energies (44 atoms, 18 k-points, bands at 7 k-points): 29 s on 16 vCPUs (Intel Xeon).", "r²SCAN single point, 2 runs (44 atoms): 7 s (36 k-points) and 18 s (100 k-points) on 16 vCPUs (AMD EPYC).", "r²SCAN single point with band energies, 3 runs (44 atoms, 36 k-points): from 9 s (bands at 44 k-points) to 17 s (bands at 125 k-points) on 16 vCPUs, summing to 36 s.", "r²SCAN+SOC single point with band energies (44 atoms, 36 k-points, with a search for the band edges over many further k-points): 21 s on 16 vCPUs (AMD EPYC).", "Together these used 30 vCPU-minutes.", "Of these, the runs added for a study of the band edges with spin–orbit coupling (methods run: r²SCAN, r²SCAN+SOC) used 22 vCPU-minutes.", "A calculation may also rest on runs that weren't added for it."]}}